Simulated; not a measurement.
{"formula": "CaTeO4", "space_group": "Pbcn", "property": "Seebeck coefficient against doping and temperature", "of": {"carriers": "electrons"}, "method": {"name": "Boltzmann equation at a constant relaxation time, on r²SCAN's bands with spin–orbit coupling", "program": "The DFT code and BoltzTraP2 26.3.1", "known_error": "In our only tests with gaps over 1 eV in r²SCAN, on three oxides and TiCoSb, whose gaps reach 2.2 eV, it fell short of all 14 measured coefficients, typically by a third. Our checks add no k-points between the lines that a note describes, so a value can occasionally be off by several times what they show, above all where many bands cross near an edge, as in a supercell."}, "notes": ["Each mass is that of one parabolic band with as many electrons and the same conductivity or Seebeck coefficient.", "The values without an axis are for grains of all orientations side by side.", "While one sign of carrier conducts, the coefficient depends on how the relaxation time changes with energy, and not on its length. The second set of values has scattering in proportion to the density of states, which in doped crystals missed measurements by more, nearly always falling short, and sometimes had the wrong sign.", "The highest power factor is sought among the dopings of 10¹⁷ to 10²¹ per cm³ that give the coefficient the carriers' own sign, and leave the Fermi level within 0.5 eV of the gap.", "Doping only moves the Fermi level in the static crystal's bands, which is crude at 10²¹ per cm³. Phonon drag and polarons are left out, and whether the crystal can be so doped or so heated isn't calculated.", "The remaining notes are on the crystal's structure and ground state.", "The gap in r²SCAN is typically 20 to 30% too narrow, by our tests."], "caution": "The crystal's structure or ground state is in some doubt; see the notes after the results.", "structure": {"cell": {"a": 5.233, "b": 12.689, "c": 5.005}, "sites": [["Ca", "4c", 0, 0.1697, 0.25], ["Te", "4c", 0, 0.4278, 0.25], ["O", "8d", 0.2021, 0.4559, 0.572], ["O", "8d", 0.2198, 0.327, 0.1159]], "relaxed_in": "r²SCAN", "starting_structure": "a calculated one from the Materials Project"}, "values": {"net_doping_per_cm3": [1e+18, 1e+19, 1e+20, 1e+21], "seebeck_coefficient_microvolt_per_K": {"300 K": [-420, -229, -79, -18], "600 K": [-513, -317, -140, -37], "900 K": [-569, -372, -186, -55]}, "seebeck_coefficient_with_scattering_by_density_of_states_microvolt_per_K": {"300 K": [-372, -183, -46, 5], "600 K": [-459, -264, -92, 8], "900 K": [-509, -312, -128, 4]}, "seebeck_coefficient_by_axis_microvolt_per_K": {"a": {"300 K": [-419, -228, -77, -16], "600 K": [-511, -315, -137, -30], "900 K": [-564, -367, -180, -43]}, "b": {"300 K": [-421, -229, -79, null], "600 K": [-514, -318, -141, -31], "900 K": [-569, -372, -186, -45]}, "c": {"300 K": [-421, -229, -79, -22], "600 K": [-514, -318, -141, -45], "900 K": [-571, -374, -189, -69]}}, "conductivity_over_relaxation_time_1e18_per_ohm_m_s": {"300 K": [0.048, 0.48, 4.4, 28], "600 K": [0.045, 0.44, 4.2, 27], "900 K": [0.041, 0.41, 3.8, 25]}, "conductivity_over_relaxation_time_by_axis_1e18_per_ohm_m_s": {"a": {"300 K": [0.037, 0.36, 3.3, 19], "600 K": [0.034, 0.33, 3.1, 18], "900 K": [0.03, 0.3, 2.8, 16]}, "b": {"300 K": [0.053, 0.52, 4.8, 31], "600 K": [0.049, 0.49, 4.6, 29], "900 K": [0.045, 0.45, 4.3, 27]}, "c": {"300 K": [0.055, 0.55, 5.0, 33], "600 K": [0.051, 0.51, 4.8, 33], "900 K": [0.047, 0.47, 4.5, 31]}}, "fermi_level_above_the_conduction_band_bottom_eV": {"300 K": [-0.06, 0.01, 0.13, 0.48], "600 K": [-0.18, -0.06, 0.11, 0.47], "900 K": [-0.32, -0.14, 0.07, 0.45]}, "conductivity_mass_in_electron_masses": {"300 K": [0.58, 0.59, 0.64, 1.0], "600 K": [0.63, 0.64, 0.68, 1.1], "900 K": [0.69, 0.69, 0.73, 1.1]}, "seebeck_mass_in_electron_masses": {"300 K": [0.57, 0.57, 0.59, 0.6], "600 K": [0.58, 0.58, 0.6, 0.61], "900 K": [0.6, 0.6, 0.61, 0.62]}, "highest_power_factor_over_relaxation_time_1e10_W_per_m_K2_s": {"300 K": 3.0, "600 K": 8.2, "900 K": 14}, "doping_at_that_power_factor_per_cm3": {"300 K": 4e+19, "600 K": 1e+20, "900 K": 2e+20}, "seebeck_coefficient_at_that_power_factor_microvolt_per_K": {"300 K": -134, "600 K": -138, "900 K": -146}, "gap_of_these_bands_eV": 3.22}, "ground_state": {"method": "r²SCAN", "program": "dft", "energy_above_hull_meV_per_atom": 0, "magnetic_order": "none"}, "notes_on_the_results": {"notes": ["The bands have a gap of 3.22 eV, against a gap of 3.22 eV without spin–orbit coupling.", "The sums count the calculated bands' states within 1.2 eV of the band edges, with BoltzTraP2's limit on the Fermi function's argument (fd._FD_XMAX) set to 60. For the second set, our script finds the mean squared velocity at each energy in bins of 0.005 meV, on up to eight randomly shifted k-meshes.", "BoltzTraP2 interpolated the bands from 450 k-points that symmetry leaves distinct, and misses further points near the edges by about 1 meV. The crystal's lattice planes lie up to 12.7 Å apart, so each k-point near a band edge was put on a line of 16 across the zone, at right angles to those planes. As a check, the sums were repeated with lines of half as many, and with a Fourier series that is smoother from one line to the next, each time with other random shifts. That changes the given tables of Seebeck coefficients and conductivities by 5% or less, with a coefficient's size taken as at least 86 μV/K and at most 500. Any that it changes by over 5%, or doesn't give, is null, as is an axis's coefficient wherever its conductivity is. So is any mass or power factor that rests on one, or itself changes by over 10%, or whose best doping isn't settled.", "The remaining notes are on the crystal's structure and ground state.", "Learned potentials relaxed some other structures of this formula and put them higher, and DFT didn't calculate them, so one may still be lower."]}, "run_times": {"this_property": ["r²SCAN+SOC single point with band energies, 2 runs (24 atoms, 32 k-points): 78 s (bands at 33 k-points) and 2.1 min (bands at 25 k-points) on 4 vCPUs.", "r²SCAN+SOC single point with band energies (24 atoms, 32 k-points, bands at 57 k-points): 4 s on one H100 GPU.", "r²SCAN+SOC single point with band energies, 2 runs (24 atoms, 32 k-points): 1.7 min (bands at 182 k-points) and 2.0 min (bands at 183 k-points) on 16 vCPUs (Intel Xeon).", "BoltzTraP2, band interpolation and Boltzmann transport, 3 runs (24 atoms, 18 bands): from 25 s (244 irreducible k-points) to 35 s (450 irreducible k-points) on 4 vCPUs (AMD EPYC), summing to 93 s.", "Together these used 79 vCPU-minutes and 4 s of an H100."]}}